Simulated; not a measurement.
{"material": "amorphous MgAl₂O₄", "defect": "Ge in place of Al", "method": "These results are calculated by density functional theory, in the hybrid HSE06 unless a key names another functional. The film is modelled by 6 periodic cells, with no surface, which were chosen from 8 for a low energy and a wide gap. First the learned potential PET-MAD-S 1.6 quenched them from the melt at about 60 K/ps, with springs to keep hot anions from pairing. r²SCAN then aged each by keeping whichever of over 100 local disturbances lowered it, and r²SCAN+rVV10 relaxed it to zero stress. Plain r²SCAN then relaxed its atoms once more. Each site is a random Al atom of a cell. The film only relaxes about the defect, and isn't melted or annealed with it, so an impurity that was there during growth may be bonded otherwise. Our plane-wave PAW DFT code relaxed each charge at fixed volume and spin, first in r²SCAN (500 eV) from distorted starts and from the neighbouring charges' structures, and then in HSE06 (450 eV) from the best of those, at the k-point (¼, ¼, ¼), with Γ too for the band edges. Spin–orbit coupling and zero-point motion are left out. Charged cells have Kumagai and Oba's correction, and vertical levels that of Gake et al., both in our own code, with the film's dielectric constants from perturbation theory in r²SCAN, at Γ in one to three of its cells.", "known_error": "In our tests, mostly on vacancies, H and main-group guests in oxides and nitrides, a site's thermodynamic level in HSE06 moved by 0.05 eV in VASP at the same structures (root mean square), by 0.2 in a cell four times as large, and by 0.2 with 60% more starts, which moved a mean of six sites by 0.1. Most hardly moved, and a few by 1 eV or more. Those starts moved HSE06's vertical levels by 0.4 eV, and formation energies in both HSE06 and r²SCAN by 0.2, apart from two sites in Si₃N₄. Where we compared them, HSE06's gaps of such cells lay from about 1.5 eV under measured ones (SiO₂ and AlN) to about 1 over (Nb₂O₅), so whether a level near an edge is in a real film's gap isn't settled.", "check_against_measurements": "In HSE06, eleven vertical levels in amorphous oxides were 0.9 eV from measured absorption, photoemission and detrapping energies (root mean square), which misses our bar of 0.6, though an absorption also has the attraction that these leave out. The error in a change was 1.2 eV, against 2.1 for predicting none. HSE06's thermodynamic levels in two silicate glasses failed against redox potentials in melts: under 80% of pairs were in order, and changes were worse than predicting none. A melt compensates each charge and these cells don't, and the errors follow the defect's charge, by about 1 eV for each unit.", "definitions": "A level is the Fermi level at which two relaxed charges are equal in energy, whatever barrier lies between them. A vertical level keeps the atoms of its first charge, and has no attraction between electron and hole. Each method's edges are its own highest filled and lowest empty levels of the same cell with nothing added. They can be tail states, and they and the film's own traps can lie on the miscoordinated atoms that a fast quench leaves. U is the level at which a charge gains an electron less that at which it loses one. It is given only at sites where every carrier is on or beside the defect, and the spin on the Ge changes in both steps with no bond between anions made or broken, so its mean needn't be the difference of the mean levels. A carrier counts as spread if under about half of it lies in a sphere of 15 atoms' volume. So small a cell can't hold a shallow, hydrogen-like state. A state with no unpaired electron is spin-restricted. Each method has its own state of each charge, which is the lowest that it found, except that one with a spread carrier has to be 0.7 eV lower to count, and one with a carrier trapped elsewhere 0.5 eV. Charges that weren't tried can be lower, as the film itself can trap further carriers. A bond is any contact within 0.45 Å of the covalent radii's sum that no third atom bridges at over 80°. Formation energies have the Fermi level at the method's own valence edge, and exchange atoms with Ge and fcc Al. They leave out what the glass itself gained, where undoing the defect shows a gain. If the Ge held all the change, its formal valence would be the charge plus 3. An atom's spin or share is that in its Voronoi cell.", "charges_tried": ["+1", "0", "−1"], "site": "4 of 6", "place_angstrom": [5.8, 3.65, 0.7], "bonds_of_the_Al_that_was_there_in_r2scan": "O at 1.73, O at 1.77, O at 1.77, O at 1.79 Å", "the_host_cells_atoms_by_number_of_bonds_in_r2scan": {"Al": {"4": 17, "5": 12, "6": 1}, "Mg": {"4": 2, "5": 10, "6": 3}, "O": {"3": 31, "4": 28, "5": 1}}, "structure_before_relaxing_made_from_the_r2scan_host": {"lattice_angstrom": [[10.444, 0.222, -0.094], [0.224, 10.214, -0.147], [-0.093, -0.145, 10.696]], "positions_angstrom": {"Al1": [1.56, 7.45, 5.1], "Al2": [9.04, 6.85, 1.68], "Al3": [9.81, 1.46, 1.77], "Al4": [3.2, 3.42, 0.84], "Al5": [8.44, 3.86, 2.87], "Al6": [8.09, 1.88, 8.45], "Al7": [9.81, 1.36, 4.62], "Al8": [7.35, 6.23, 4.12], "Al9": [9.14, 6.56, 6.67], "Al10": [1.12, 4.91, 5.64], "Al11": [6.88, 1.6, 2.47], "Al12": [9.56, 4.02, 7.74], "Al13": [4.34, 8.57, 5.95], "Al14": [4.89, 1.39, 5.29], "Al15": [9.99, 6.61, 9.59], "Al16": [1.63, 2.19, 6.66], "Al17": [0.41, 9.26, 9.66], "Al18": [5.21, 4.76, 3.37], "Al19": [2.48, 5.48, 3.13], "Al20": [4.63, 5.59, 9.39], "Al21": [2.87, 0.14, 8.32], "Al22": [5.43, 0.89, 10.17], "Al23": [9.54, 8.55, 4.09], "Al24": [2.09, 7.3, 8.08], "Al25": [6.61, 6.91, 7.16], "Al26": [8.11, 9.04, 8.88], "Al27": [4.19, 0.54, 2.51], "Al28": [6.11, 6.61, 1.08], "Al29": [0.45, 1.93, 9.69], "Mg30": [7.06, 9.34, 1.25], "Mg31": [1.3, 8.36, 2.09], "Mg32": [10.09, 9.68, 6.64], "Mg33": [7.19, 3.07, 5.45], "Mg34": [5.02, 8.3, 9.54], "Mg35": [2.17, 4.36, 9.06], "Mg36": [2.09, 2.47, 3.36], "Mg37": [4.05, 5.4, 6.24], "Mg38": [6.93, 9.64, 4.4], "Mg39": [0.44, 4.18, 1.06], "Mg40": [4.25, 7.99, 2.67], "Mg41": [4.82, 2.73, 8.03], "Mg42": [2.34, 0.21, 0.55], "Mg43": [2.3, 10.03, 4.06], "Mg44": [2.82, 6.97, 0.18], "O45": [9.09, 5.72, 8.35], "O46": [3.42, 5.05, -0.1], "O47": [1.19, 6.08, 9.14], "O48": [3.03, 9.58, 2.22], "O49": [10.14, 7.71, 5.7], "O50": [7.15, 3.19, 1.75], "O51": [6.05, 5.21, 0.01], "O52": [2.13, 6.29, 6.5], "O53": [0.07, 0.75, 0.32], "O54": [0.87, 3.11, 7.97], "O55": [8.77, 2.72, 4.21], "O56": [1.8, 3.33, 5.32], "O57": [7.84, 7.93, 4.11], "O58": [1.18, 5.92, 4.21], "O59": [5.8, 6.38, 2.85], "O60": [5.37, 2.8, 6.18], "O61": [1.35, 0.5, 9.12], "O62": [10.02, 5.01, 6.24], "O63": [6.7, 9.49, 9.87], "O64": [6.29, 1.48, 4.11], "O65": [3.06, 1.74, 1.6], "O66": [0.76, 8.47, 8.05], "O67": [2.63, 6.87, 2.15], "O68": [5.97, 6.66, 8.73], "O69": [1.65, 8.66, 0.1], "O70": [5.64, 9.43, 2.85], "O71": [3.16, 1.57, 7.33], "O72": [8.26, 0.61, 2.05], "O73": [6.42, 1.73, 8.91], "O74": [8.63, 5.62, 2.92], "O75": [0.89, 8.78, 4.16], "O76": [5.43, 9.94, 5.75], "O77": [9.87, 8.18, 2.36], "O78": [3.94, -0.04, 9.73], "O79": [4.83, 7.7, 0.66], "O80": [3.22, 8.86, 7.28], "O81": [6.76, 4.44, 4.1], "O82": [4.64, 3.85, 2.01], "O83": [7.59, 6.01, 5.95], "O84": [9.02, 10.15, 4.85], "O85": [0.5, 1.07, 3.29], "O86": [0.56, 0.92, 6.05], "O87": [10.03, 6.04, 0.49], "O88": [8.81, 0.24, 8.41], "O89": [9.7, 3.21, 1.79], "O90": [2.01, 4.08, 2.23], "O91": [7.96, 8.05, 7.43], "O92": [8.31, 2.92, 7.04], "O93": [5.66, 0.99, 1.31], "O94": [7.58, 7.48, 1.01], "O95": [4.03, 4.53, 8.05], "O96": [3.52, 1.23, 4.17], "O97": [3.22, 8.22, 4.66], "O98": [5.18, 7.06, 6.16], "O99": [3.52, 7.06, 9.07], "O100": [1.53, 3.05, 10.5], "O101": [9.43, 8.31, 9.82], "O102": [4.6, 2.6, 10.32], "O103": [3.79, 5.1, 4.29], "O104": [9.31, 2.89, 9.31], "Ge105": [5.8, 3.65, 0.7]}}, "gap_in_hse06_ev": 5.07, "gap_in_r2scan_ev": 3.99, "levels": [{"charges": "+1/0", "above_valence_edge_in_hse06_ev": 3.35, "below_conduction_edge_in_hse06_ev": 1.72, "above_valence_edge_in_r2scan_ev": 2.32}, {"charges": "0/−1", "above_valence_edge_in_hse06_ev": 2.62, "below_conduction_edge_in_hse06_ev": 2.45, "above_valence_edge_in_r2scan_ev": 1.77}, {"charges": "+1/−1", "above_valence_edge_in_hse06_ev": 2.98, "below_conduction_edge_in_hse06_ev": 2.08, "above_valence_edge_in_r2scan_ev": 2.04}], "vertical_levels": [{"from_charge": "0", "to_charge": "+1", "above_valence_edge_in_hse06_ev": 0.76, "below_conduction_edge_in_hse06_ev": 4.31}, {"from_charge": "0", "to_charge": "−1", "above_valence_edge_in_hse06_ev": 4.53, "below_conduction_edge_in_hse06_ev": 0.54}, {"from_charge": "−1", "to_charge": "0", "above_valence_edge_in_hse06_ev": 1.01, "below_conduction_edge_in_hse06_ev": 4.06}], "u_by_charge_in_hse06_ev": {"0": -0.72}, "states_in_hse06": [{"charge": "+1", "unpaired_electrons": 0, "lowest_of_the_charges_tried_at_fermi_levels": "below 2.98 eV", "formation_energy_in_r2scan_ev": 2.63, "correction_included_in_hse06_ev": 0.33, "bonds_of_the_added_Ge": "O at 1.73, O at 1.75, O at 1.76, O at 1.77 Å", "unpaired_electrons_tried_in_either_method": [0], "starts": {"HSE06": 1, "r²SCAN": 7}, "largest_force_ev_per_angstrom": 0.02}, {"charge": "0", "unpaired_electrons": 1, "carriers": "on or beside the defect", "formation_energy_in_r2scan_ev": 4.95, "bonds_of_the_added_Ge": "O at 1.78, O at 1.83, O at 1.91, O at 2.04 Å", "atoms_with_most_spin": [{"atom": "Ge105", "spin": 0.48}, {"atom": "O102", "spin": 0.14, "from_the_added_atom_angstrom": 1.9, "bonds": "Ge at 1.91, Al at 1.94, Al at 2.00, Mg at 2.16 Å"}, {"atom": "O50", "spin": 0.13, "from_the_added_atom_angstrom": 2.0, "bonds": "Al at 1.77, Al at 1.78, Ge at 2.04 Å"}], "unpaired_electrons_tried_in_either_method": [1], "starts": {"HSE06": 1, "r²SCAN": 11}, "largest_force_ev_per_angstrom": 0.031, "relaxed_positions_of_atoms_that_moved_over_0.15_angstrom": {"Al5": [8.63, 3.86, 2.93], "Al8": [7.26, 6.24, 4.26], "Al18": [5.26, 4.69, 3.24], "Mg37": [4.64, 4.88, 5.98], "O50": [7.05, 3.38, 2.25], "O74": [8.57, 5.6, 3.05], "O81": [6.4, 4.63, 4.55], "O82": [4.69, 3.83, 1.82], "O102": [4.49, 2.56, 10.2], "O103": [3.79, 4.94, 4.14], "Ge105": [5.96, 3.55, 0.53]}}, {"charge": "−1", "unpaired_electrons": 0, "carriers": "on or beside the defect", "lowest_of_the_charges_tried_at_fermi_levels": "above 2.98 eV", "formation_energy_in_r2scan_ev": 6.72, "correction_included_in_hse06_ev": 0.08, "bonds_of_the_added_Ge": "O at 1.83, O at 1.92, O at 2.03 Å", "unpaired_electrons_tried_in_either_method": [0, 2], "starts": {"HSE06": 1, "r²SCAN": 17}, "largest_force_ev_per_angstrom": 0.012, "relaxed_positions_of_atoms_that_moved_over_0.15_angstrom": {"Al4": [3.27, 3.41, 0.71], "Al5": [8.65, 3.88, 3.04], "Al8": [7.24, 6.28, 4.28], "Al9": [9.28, 6.58, 6.73], "Al18": [5.44, 4.54, 3.17], "Al20": [4.61, 5.65, 9.24], "Al25": [6.69, 7.04, 7.13], "Mg37": [4.71, 4.86, 5.91], "O50": [7.01, 3.45, 2.59], "O51": [6.01, 5.31, -0.17], "O55": [8.91, 2.82, 4.41], "O59": [5.88, 6.25, 2.77], "O68": [5.95, 6.8, 8.65], "O72": [8.21, 0.76, 2.08], "O73": [6.36, 1.61, 8.76], "O74": [8.61, 5.63, 3.11], "O81": [6.39, 4.69, 4.68], "O82": [4.78, 3.82, 1.7], "O83": [7.75, 6.13, 6.05], "O91": [8.01, 8.2, 7.46], "O95": [4.11, 4.56, 7.9], "O98": [5.33, 7.05, 6.02], "O102": [4.43, 2.54, 10.1], "O103": [3.89, 4.82, 4.06], "Ge105": [6.11, 3.55, 0.34]}}]}